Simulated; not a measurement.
{"formula": "BaCuB2O5", "space_group": "C2", "property": "the electronic and static permittivities, Born charges and optical vibrations at Γ", "method": {"name": "the dielectric response, starting from the crystal as relaxed in r²SCANh", "program": "our DFT code", "run_in": "PBEsol+U", "as_run": ["Perturbation theory here doesn't take r²SCANh with spin, so the crystal was relaxed again in PBEsol+U, with a U of 7 eV on Cu. Its cell is then 0.7% smaller, and its gap on the k-mesh is 1.79 eV."], "in_general": "Perturbation theory gives the electronic permittivity and Born charges, without dispersion corrections. Where it can't take the ground state's functional, the crystal is relaxed in another. Harmonic vibrations give the ions' part. Against measurements, r²SCAN's electronic permittivity was typically 5% off (HSE06's 2%), at worst 31% high or 66% low, and the top frequency 3%. Across 120 crystals, r²SCAN's static permittivity was typically 4% off below 20, and 21% above. Our DFT code gives the electrons' response and force constants. A repeat uses VASP. Our own scripts take slopes where VASP gives only forces or Berry phases, impose symmetry and sum rules, find the modes, and apply Gonze and Lee's formulas.", "caveats": ["In our tests on other crystals, without a U, PBEsol's electronic permittivity was typically 10% above measurement, and more at narrow gaps."]}, "notes": ["Our DFT code calculated the response to a field and the vibrations at Γ by perturbation theory in PBEsol+U, for the relaxed crystal, in its magnetic order."], "structure": {"cell": {"a": 6.465, "b": 9.142, "c": 4.008, "beta": 96.12}, "sites": [["Ba", "2a", 0, 0, 0], ["Cu", "2b", 0, 0.5896, 0.5], ["B", "4c", 0.1794, 0.3043, 0.4047], ["O", "2b", 0, 0.2344, 0.5], ["O", "4c", 0.1868, 0.7241, 0.7553], ["O", "4c", 0.2151, 0.4482, 0.4703]], "relaxed_in": "r²SCANh", "starting_structure": "a measured one from the Crystallography Open Database"}, "values": {"electronic_permittivity": 3.47, "static_permittivity": 8.6, "refractive_index": 1.864, "birefringence": 0.313, "lowest_optical_vibration_at_Γ_in_cm⁻¹": 90, "highest_vibration_at_Γ_without_the_longitudinal_shift_in_cm⁻¹": 1335, "highest_vibration_at_Γ_with_the_longitudinal_shift_in_cm⁻¹": 1438}, "notes_on_the_results": {"notes": ["Perturbation theory here doesn't take r²SCANh with spin, so the crystal was relaxed again in PBEsol+U, with a U of 7 eV on Cu. Its cell is then 0.7% smaller, and its gap on the k-mesh is 1.79 eV. In our tests on other crystals, without a U, PBEsol's electronic permittivity was typically 10% above measurement, and more at narrow gaps.", "Electronic permittivity ε∞, with the ions held: 3.98 along b, and from 2.83 to 3.61 in the plane of a and c, with a mean of 3.47. Well below the gap and above the vibrations, the mean gives a refractive index of 1.864, and the birefringence is 0.313.", "Born charges in e, as means over directions: Ba +2.71 (principal values +2.50, +2.65 and +2.97), Cu +1.88 (principal values +0.90, +2.37 and +2.37), B +2.10 (principal values +0.42, +2.64 and +3.24), O1 −1.69 (principal values −2.80, −1.56 and −0.73), O2 −1.83 (principal values −2.87, −1.41 and −1.20), O3 −1.72 (principal values −2.49, −1.56 and −1.11).", "Static permittivity, with the ions free and the cell held: 10.6 along b, and from 6.79 to 8.37 in the plane of a and c, with a mean of 8.57. Of the 5.10 that the ions add to the mean, 1.35 comes from the vibration at 90 cm⁻¹ (kinetic energy 53% Ba, 24% Cu and 19% O), 0.63 from that at 127 cm⁻¹ (36% O, 31% Ba and 26% Cu) and 0.49 from that at 195 cm⁻¹ (81% O and 11% Cu). The polar vibrations' mean frequency, weighted by what each adds and taken over inverse squares, is 130 cm⁻¹.", "Optical vibrations at Γ, without the longitudinal shift, run from 90 to 1335 cm⁻¹, and number 24. The lowest one's kinetic energy is 53% Ba, 24% Cu and 19% O, and the highest one's 75% B and 25% O. With the field that a long polar wave brings, the highest frequency in any direction is 1438 cm⁻¹."]}, "run_times": {"this_calculation": ["Our DFT code, PBEsol+U single point, 5 runs (9 atoms, spin-polarised): from 9 s (40 k-points, light settings) to 67 s (324 k-points) on 4 vCPUs (Intel Xeon), summing to 2.3 min.", "Our DFT code, PBEsol+U search for the lowest filling of the orbitals, 2 runs (9 atoms, 24 k-points, spin-polarised, light settings): 7 to 9 s each on 4 vCPUs (Intel Xeon).", "Our DFT code, PBEsol+U relaxation (9 atoms, 80 k-points, spin-polarised, 9 steps): 2.4 min on 4 vCPUs (Intel Xeon).", "Our DFT code, PBEsol+U single point with band energies (9 atoms, 324 k-points, bands at 174 k-points, spin-polarised): 16 s on 16 vCPUs (AMD EPYC).", "Our DFT code, PBEsol+U single point with band energies, 2 runs (9 atoms, 324 k-points, spin-polarised): 71 s (bands at 10 k-points) and 85 s (bands at 36 k-points) on 4 vCPUs (Intel Xeon).", "Our DFT code, PBEsol+U DFPT Γ-point phonons, permittivity and Born charges with their ground state (9 atoms, 120 k-points, 480-point k-mesh for the field's response in a reduced basis, spin-polarised): 2.8 min on 16 vCPUs (AMD EPYC).", "Together these used 79 vCPU-minutes."]}}